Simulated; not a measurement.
{"formula": "BaPd2As2", "space_group": "I4/mmm", "property": "sound speeds, the Debye temperature, and rough estimates of the thermal conductivity", "method": {"name": "Christoffel's equation for sound, starting from the crystal as relaxed in LDA", "program": "dft", "in_general": "The elastic constants, from strained cells in the ground state's own method, give the speeds and the Debye temperature. Cahill's model gives the conductivity of a glass, and Slack's formula a rough one for the crystal, with no scattering calculated and the anharmonicity guessed from Poisson's ratio. In our test on 51 measured crystals, with r²SCAN's elastic constants, Slack's was typically off by a factor of 2.6, either way. The ground state's own program gives the stresses. Our own scripts fit the elastic constants to them, and apply the published formulas."}, "structure": {"cell": {"a": 4.409, "c": 10.29}, "sites": [["Ba", "2a", 0, 0, 0], ["Pd", "4d", 0, 0.5, 0.25], ["As", "4e", 0, 0, 0.3703]], "relaxed_in": "LDA", "starting_structure": "a calculated one from the Materials Project"}, "values": {"longitudinal_sound_speed_of_a_polycrystal_in_km/s": null, "shear_sound_speed_of_a_polycrystal_in_km/s": null, "Debye_mean_of_the_sound_speeds_in_km/s": null, "highest_sound_speed_in_any_direction_in_km/s": null, "lowest_sound_speed_in_any_direction_in_km/s": null, "acoustic_impedance_of_a_polycrystal_in_MRayl": null, "Debye_temperature_from_the_elastic_constants_in_K": null, "least_lattice_thermal_conductivity_at_300_K_by_Cahill's_model_in_W/(m_K)": null, "lattice_thermal_conductivity_at_300_K_by_Slack's_formula_in_W/(m_K)": null}, "notes_on_the_results": {"notes": ["Sound, from the elastic constants by the DFT code's LDA: not settled. Two cells with opposite strains lie on average 1.94 meV per atom lower than they would if their stress were linear in the strain, so the stresses give no reliable elastic constants. That happens where a strain of that size tips the atoms towards another arrangement."]}, "run_times": {"this_calculation": ["LDA relaxation in a fixed cell for the elastic constants, 5 runs (5 atoms, 15×15×15 k-mesh): from 6 s (2 steps) to 2.8 min (10 steps) on 16 vCPUs (AMD EPYC), summing to 5.5 min.", "LDA single point for the elastic constants (5 atoms, 15×15×15 k-mesh): 25 s on 4 vCPUs (Intel Xeon).", "Together these used 89 vCPU-minutes."]}}